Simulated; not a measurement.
{"series": "Loss of dmp from Zn(dmp)Z as a radical, in the gas", "what_changes": "the ligand Z, which stays", "about": "These values are gathered from the members' own records, and the series may have further members that aren't given here. A pair of members is compared in the methods that have both. The methods disagree on it if two put it in opposite orders, each by more than any stated margin, and it's otherwise too close to tell if one is within that margin. Signs are counted likewise. A percentage is null where the mean size is within the margin. Agreement between methods doesn't show that they're right.", "quantities": [{"quantity": "the reaction's enthalpy at 298 K, in kJ/mol", "methods_and_checks": ["Single points, in Gaussian bases, on PBE0-D3(BJ) structures, with shared vibrational and spin–orbit terms. CCSD(T) is in a triple-zeta basis, with MP2's correction to quadruple zeta. A member may never have been made. The check that follows covers only the members that are marked as within it. On 36 measured main-group bond enthalpies (nearly all to H, halogens or alkyls, and none of them to Ga or In), ωB97M-V is off by a mean of 10 kJ/mol (3.1%), and passes the marks that were set beforehand."], "members": [{"member": "ZnMe(dmp) (Z = Me)", "ωB97M-V": 325.6, "PBE0-D3(BJ)": 309.2, "r²SCAN-D4": 303.2, "ωB97M(2)": 337.2, "CCSD(T)": 350.6}, {"member": "ZnCl(dmp) (Z = Cl)", "note": "ωB97M-V's reaction energy is 30 kJ/mol below CCSD(T)'s 392 (both electronic), so the main value is unsure.", "ωB97M-V": 350.2, "PBE0-D3(BJ)": 334.1, "r²SCAN-D4": 328.9, "ωB97M(2)": 361.0, "CCSD(T)": 379.8}, {"member": "Zn(dmp)2 (Z = dmp, 3-dimethylaminopropyl)", "ωB97M-V": 329.6, "PBE0-D3(BJ)": 309.8, "r²SCAN-D4": 300.8, "ωB97M(2)": 335.6, "CCSD(T)": 346.2}], "agreement": {"margin": 4.0, "all methods": {"on_each_member's_sign": {"agree": 3, "disagree": 0}, "on_each_pair's_order": {"agree": 2, "disagree": 0, "too_close_to_tell": 1}}, "PBE0-D3(BJ) against ωB97M-V": {"on_each_member's_sign": {"agree": 3, "disagree": 0}, "on_each_pair's_order": {"agree": 2, "disagree": 0, "too_close_to_tell": 1}, "mean_difference": -17.4, "mean_absolute_difference_as_percent_of_the_mean_size": 5.2, "mean_absolute_difference_in_changes_between_members_as_percent_of_their_mean_size": 15.0}, "r²SCAN-D4 against ωB97M-V": {"on_each_member's_sign": {"agree": 3, "disagree": 0}, "on_each_pair's_order": {"agree": 2, "disagree": 0, "too_close_to_tell": 1}, "mean_difference": -24.2, "mean_absolute_difference_as_percent_of_the_mean_size": 7.2, "mean_absolute_difference_in_changes_between_members_as_percent_of_their_mean_size": 30.5}, "ωB97M(2) against ωB97M-V": {"on_each_member's_sign": {"agree": 3, "disagree": 0}, "on_each_pair's_order": {"agree": 2, "disagree": 0, "too_close_to_tell": 1}, "mean_difference": 9.47, "mean_absolute_difference_as_percent_of_the_mean_size": 2.8, "mean_absolute_difference_in_changes_between_members_as_percent_of_their_mean_size": 22.8}, "CCSD(T) against ωB97M-V": {"on_each_member's_sign": {"agree": 3, "disagree": 0}, "on_each_pair's_order": {"agree": 2, "disagree": 0, "too_close_to_tell": 1}, "mean_difference": 23.7, "mean_absolute_difference_as_percent_of_the_mean_size": 7.1, "mean_absolute_difference_in_changes_between_members_as_percent_of_their_mean_size": 52.8}}}]}